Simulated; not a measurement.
{"formula": "Ba2MgAu3As4", "space_group": "P-4m2", "property": "relaxed structure and formation energy", "method": {"name": "r²SCAN", "program": "dft", "known_error": "On compounds other than oxides and halides in our tests, it missed measured formation enthalpies by 0.06 eV per atom and volumes by 1.6% on average. Its competing phases and elements may have used any of our builds. Put on one zero, their energies agreed within 0.13 meV per atom in nine of ten, but about one magnetic run in fifty ended in another state."}, "notes": ["A learned potential took the relaxation's first steps, and DFT finished it. No distortion of lower symmetry was looked for, except any that an order of spins or orbitals brings, so the crystal may be unstable against one.", "The values with spin–orbit coupling rest on a further run, with no atom moved. All the others leave it out.", "The hull is built from a list of measured and predicted phases of these elements, in the same method. Most of those were relaxed by a learned potential and then loosely by DFT, which in a few left the potential's cell as it was.", "In our tests the cohesive energies of 22 transition metals missed by 0.4 eV per atom on average, and a compound carries its elements' errors in proportion.", "The states at the Fermi level are averaged over about 0.1 eV.", "A label such as Au1 counts that element's sites, in the structure's order.", "Our list of phases has no other structure of this formula, so none was compared."], "values": {"formation_energy_eV_per_atom": -0.741, "energy_above_hull_meV_per_atom": 66, "cohesive_energy_eV_per_atom": 3.49, "band_gap_eV": 0.0, "states_at_fermi_level_per_eV_per_atom": 0.19, "unenhanced_sommerfeld_coefficient_mJ_per_K2_per_mol_of_atoms": 0.45, "density_g_per_cm3": 8.41, "volume_Å3_per_atom": 23.48, "magnetic_order": "none", "formation_energy_with_spin_orbit_eV_per_atom": -0.747, "band_gap_with_spin_orbit_eV": 0.0, "states_at_fermi_level_with_spin_orbit_per_eV_per_atom": 0.19, "dimensions_of_bonding": 3, "is_polar": false, "nearest_neighbours_Å": {"Au–As": 2.66, "Mg–As": 2.76, "Ba–As": 3.49}, "neighbours": {"Ba": "8 As (4 at 3.49 and 4 at 3.56 Å) and 4 Au at 3.54 Å", "Mg": "4 As at 2.76 Å and 4 Au at 3.29 Å [MgAs₄ tetrahedron, angles 107 to 115°]", "Au1": "4 As at 2.76 Å and 4 Mg at 3.29 Å [AuAs₄ tetrahedron, angles 107 to 115°]", "Au2": "5 As (4 at 2.66 and 1 at 2.67 Å) [distorted AuAs₅ square pyramid]", "As1 and As2": "4 Au at 2.66 Å and 4 Ba at 3.49 Å", "As3": "3 Au (1 at 2.67 and 2 at 2.76 Å), 2 Mg at 2.76 Å and 4 Ba at 3.56 Å"}, "shortest_distances_of_other_pairs_Å": {"Ba–Mg": 3.66}, "lowest_mixture_of_other_formulas": [{"formula": "BaAu2As4", "space_group": "Fddd", "share_of_atoms": 0.382, "formation_energy_eV_per_atom": -0.517, "structure_is_by_analogy": true}, {"formula": "BaAuAs", "space_group": "P6_3/mmc", "share_of_atoms": 0.327, "formation_energy_eV_per_atom": -1.085, "structure_is_from": "the Materials Project"}, {"formula": "BaMg2As2", "space_group": "P-3m1", "share_of_atoms": 0.182, "formation_energy_eV_per_atom": -1.154, "structure_is_from": "the Materials Project"}, {"formula": "MgAu3", "space_group": "Cmcm", "share_of_atoms": 0.109, "formation_energy_eV_per_atom": -0.408, "structure_is_from": "the Materials Project"}], "energy_above_that_mixture_meV_per_atom": 66}, "structure": {"cell": {"a": 4.653, "c": 10.845}, "sites": [["Ba", "2g", 0, 0.5, 0.2606], ["Mg", "1a", 0, 0, 0], ["Au", "1b", 0.5, 0.5, 0], ["Au", "2g", 0, 0.5, 0.6181], ["As", "1c", 0.5, 0.5, 0.5], ["As", "1d", 0, 0, 0.5], ["As", "2g", 0, 0.5, 0.8639]], "relaxed_in": "r²SCAN", "before_relaxation": {"source": "a calculated one from the Alexandria database", "space_group": "P-4m2", "cell": {"a": 4.664, "c": 11.08}, "sites": [["Ba", "2g", 0, 0.5, 0.2592], ["Mg", "1a", 0, 0, 0], ["Au", "1b", 0.5, 0.5, 0], ["Au", "2g", 0, 0.5, 0.623], ["As", "1c", 0.5, 0.5, 0.5], ["As", "1d", 0, 0, 0.5], ["As", "2g", 0, 0.5, 0.8634]]}}, "notes_on_the_results": {"notes": ["Through its 8 As, Ba shares faces with 4 Ba and 5 Au, edges with 4 Ba, 2 Mg and 2 Au, and corners with 4 Ba, 4 Mg and 8 Au. Through its 4 As, Mg shares edges with 4 Ba and 4 Au, and corners with 8 Ba, 4 Mg (Mg–As–Mg 115°) and 4 Au. Through its 4 As, Au1 shares edges with 4 Ba and 4 Mg, and corners with 8 Ba and 8 Au (Au–As–Au 115 to 122°). Through its 5 As, Au2 shares faces with 5 Ba, edges with 4 Au, and corners with 4 Ba, 2 Mg and 6 Au (Au–As–Au 122°).", "The formation energy is relative to bcc Ba, hcp Mg, fcc Au and black As (not its usual form).", "No lower state came from starting with parallel spins."]}, "run_times": {"relaxation_and_ground_state": ["The learned potential PET-MAD, first guess at the structure, which DFT may not use (10 atoms): 11 s on 4 vCPUs (AMD EPYC).", "r²SCAN single point, 5 runs (10 atoms): from 14 s (128 k-points, light settings) to 30 s (384 k-points) on 4 vCPUs (AMD EPYC), summing to 1.8 min.", "r²SCAN relaxation (10 atoms, 192 k-points, 5 steps): 13 s on 16 vCPUs (AMD EPYC).", "r²SCAN single point with band energies (10 atoms, 196 k-points, bands at 111 k-points): 16 s on 16 vCPUs (AMD EPYC).", "r²SCAN single point with density of states (10 atoms, 147 k-points, 1,176-point k-mesh for the density of states): 21 s on 16 vCPUs (AMD EPYC).", "r²SCAN+SOC single point with density of states (10 atoms, 147 k-points, 1,176-point k-mesh for the density of states): 52 s on 16 vCPUs (AMD EPYC).", "Together these used 35 vCPU-minutes."]}}